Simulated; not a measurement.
{"formula": "CrF5", "space_group": "Pbcm", "property": "lattice thermal conductivity", "of": {"temperature_K": 300}, "method": {"name": "the phonons' Boltzmann equation with three-phonon, four-phonon and isotope scattering but none by spins, and wave-like tunnelling between branches, on forces from r²SCAN+U+rVV10", "program": "The DFT code, phono3py 4.13 and FourPhonon 1.3, with our own scripts for the force constants", "known_error": "In our tests near 300 K, some in PBEsol, crystals that were too anharmonic for this method or had imaginary modes came out at 0.3 to 4 times the measured value."}, "notes": ["The forces are those of the antiferromagnetic state that was calculated, at 0 K. Heat that the spins carry is left out, and so is their scattering of phonons. That scattering would lower the lattice's part, above all where the spins are disordered. In our test at 300 K, MnF₂, MnO and MnTe, and NiO and Fe₂O₃ with a U, came out at 0.7 to 1.4 times their measured conductivities, but Cr₂O₃ at 3.4 times.", "An element's sites are numbered in the order in which the structure lists them.", "Wavevectors q are in the reciprocal axes of the conventional cell.", "The remaining notes are on the crystal's structure and ground state.", "In our tests on five chlorides and bromides, the gap in r²SCAN with a U was up to 1.5 eV too narrow. We have tested no fluoride, whose gap may be several eV too narrow.", "r²SCAN+U+rVV10 can choose the wrong magnetic order, or give one to a crystal that really has none."], "caution": "Some of these results are doubtful; see the notes after them.", "values": {"conductivity_W_per_m_K": null}, "structure": {"cell": {"a": 7.477, "b": 7.506, "c": 5.501}, "sites": [["Cr", "4d", 0.2409, 0.0885, 0.25], ["F", "4c", 0.1511, 0.25, 0], ["F", "4d", 0.0245, 0.0216, 0.25], ["F", "4d", 0.4194, 0.2278, 0.25], ["F", "8e", 0.3141, 0.5507, 0.5254]], "relaxed_in": "r²SCAN+U+rVV10 (U = 1 eV on Cr)", "starting_structure": "a calculated one from the Materials Project"}, "ground_state": {"method": "r²SCAN+U+rVV10", "program": "dft", "energy_above_hull_meV_per_atom": 0, "magnetic_order": "antiferromagnetic"}, "notes_on_the_results": {"notes": ["The conductivity isn't settled, since at 300 K the calculated widths of its phonons are on average 15.0% of their frequencies, counting none as over 100%, and we trust this perturbation theory only up to 8%. Without four-phonon scattering, whose calculated rates are unsure once they are so high, the mean width would be 6.2%. The fitted force constants give no imaginary phonon.", "Much of the heat would pass by tunnelling between modes, which this method overestimates in a crystal of weakly bound layers, chains or molecules. The solution itself came to 0.60 W/(m K), as a mean over directions. That and the figures below may be far off, and count as no values. In our tests, crystals that were too anharmonic mostly came out at 0.4 to 0.9 times their measured conductivities, but CuI at 4 times. The force constants were fitted to the forces in 58 randomly displaced supercells, with Born charges found by perturbation theory with PBEsol+U, on the crystal as relaxed in that, with a U of 2.8 eV on Cr.", "By direction, the solution came to 0.42 W/(m K) along a, 0.46 along b and 0.91 along c. The lowest isn't settled, since much of it is tunnelling between modes, which this method overestimates across weakly bound layers or chains. The middle principal value, 0.46, may be too high, since 76% of it is tunnelling between modes, which this method overestimates across weakly bound chains or molecules.", "The heat capacity is 2.49 MJ/(m³ K). In displacements as large as classical thermal motion's, the cubic forces are 17% of the harmonic ones. The strongest bonds set that figure, which says little of a loosely held atom. Over all the modes, most of which carry little heat, the phonons' widths are on average 15.0% of their frequencies, and would be 6.2% without four-phonon scattering. Four-phonon collisions make 41% of the scattering of those that carry the heat.", "Half of the heat is carried by phonons below 130 cm⁻¹, and nine tenths below 479, in a spectrum that reaches 854 and whose widest gap runs from 519 to 683. Half is carried by free paths of over 0.57 nm, in modes that hold 6.9% of the heat capacity. Half is carried by phonons that are faster than 1.4 km/s, and half by those that live longer than 0.50 ps. These medians follow whichever modes still carry the heat, so more scattering can raise them.", "By frequency, in steps of 100 cm⁻¹ from zero, the shares of the heat are 43, 20, 16, 10, 4, 0, 0 and 4%, with 3% above 800. By branch, counted from the lowest at each wavevector, the first 6 carry 8, 12, 8, 5, 2 and 1%, and the other 66 together 63%.", "These are the 8 modes with the largest shares of the heat on this mesh of 315 wavevectors, each with its number of equivalent wavevectors, its frequency, speed and lifetime, and their joint share: branch 3 at q = (0, 0, 1/9), ×2, 26 cm⁻¹, 3.6 km/s, 2.4 ps, 2.0%; branch 4 at q = (0, 1/5, 1/9), ×4, 36 cm⁻¹, 3.0 km/s, 1.5 ps, 1.8%; branch 2 at q = (0, 1/5, 0), ×2, 20 cm⁻¹, 2.0 km/s, 4.5 ps, 1.7%; branch 2 at q = (1/7, 1/5, 0), ×4, 22 cm⁻¹, 1.8 km/s, 3.4 ps, 1.5%; branch 1 at q = (0, 0, 1/9), ×2, 13 cm⁻¹, 1.9 km/s, 6.4 ps, 1.5%; branch 4 at q = (1/7, 1/5, 1/9), ×8, 38 cm⁻¹, 2.4 km/s, 1.2 ps, 1.5%; branch 3 at q = (0, 1/5, 0), ×2, 22 cm⁻¹, 2.3 km/s, 2.9 ps, 1.4%; branch 2 at q = (1/7, 1/5, 1/9), ×8, 23 cm⁻¹, 1.6 km/s, 2.1 ps, 1.3%. The modes nearest Γ also stand for the longer waves that the mesh misses, so their shares, and those of the lowest frequencies, depend on the mesh. The four-phonon rates are sampled at random, so the lifetime and share of a mode that is scattered mostly that way can be far off.", "It would be 55% higher without four-phonon scattering, the same with one isotope of each element, and the same by relaxation times, which treat every collision as resisting the flow. Tunnelling between modes gives 63% of it, or 0.37 W/(m K), which is left out of the shares of the heat above. Our own correction for the longest sound waves, which phono3py's mesh samples poorly, gives 3% of the conductivity. In grains of 100 nm, whose walls scatter every phonon, it is 0.59 W/(m K), or 98% as much. Of the heat in those grains, tunnelling aside, half is carried below 143 cm⁻¹ and nine tenths below 480, and the lowest three branches carry 27%. Tunnelling isn't calculated again for the mean values without four-phonon scattering, with one isotope of each element and in grains, but is held at 0.37 W/(m K).", "By the fitted force constants, the lowest optical mode at Γ is 33 cm⁻¹, with 82% of its kinetic energy on F (46% on F4 and 26% on F2) and 18% on Cr; and the lowest mode of the waves that double the cell, at q = (0, 1/2, 0), is 26 cm⁻¹, moving the atoms mostly along a, with 76% of its kinetic energy on F (43% on F4 and 22% on F2) and 24% on Cr. Under 40 cm⁻¹ the fit can be off by tens of cm⁻¹, and can hide a weak instability.", "At 300 K its phonons are strongly damped. Heat then also shifts their frequencies, which is left out, and can change the value by a third or more.", "A separate calculation of its harmonic spectrum, by frozen waves, found no imaginary mode at its own wavevectors."]}, "run_times": {"this_property": ["Drawing of randomly displaced supercells: 2 s on 4 vCPUs (AMD EPYC).", "r²SCAN+U+rVV10 single point, 62 runs (spin-polarised): from 36 s (72 atoms, 6 k-points) to 9.9 min (120 atoms, 2×2×2 k-mesh) on 16 vCPUs (AMD EPYC), summing to 2.4 h.", "PBEsol+U single point, 4 runs (24 atoms, spin-polarised): from 16 s (16 k-points, light settings) to 25 s (36 k-points) on 4 vCPUs (AMD EPYC), summing to 83 s.", "PBEsol+U search for the lowest filling of the orbitals, 2 runs (24 atoms, spin-polarised, light settings): 13 s (8 k-points) and 95 s (12 k-points) on 4 vCPUs (AMD EPYC).", "PBEsol+U relaxation, 3 runs (24 atoms, spin-polarised): from 19 s (54 k-points, 2 steps) to 78 s (72 k-points, 17 steps) on 16 vCPUs (AMD EPYC), summing to 2.0 min.", "PBEsol+U single point with band energies, 2 runs (24 atoms, 90 k-points, spin-polarised): 22 s (bands at 8 k-points) and 34 s (bands at 37 k-points) on 16 vCPUs (AMD EPYC).", "PBEsol+U DFPT permittivity and Born charges with their ground state (24 atoms, 54 k-points, 96-point k-mesh for the field's response in a reduced basis, spin-polarised): 5.9 min on 16 vCPUs (AMD EPYC).", "phono3py and FourPhonon, phonon Boltzmann transport with three-phonon scattering and randomly sampled four-phonon processes, after a fit of force constants to given forces (24 atoms, 315 three-phonon q-points): 4.0 min on 16 vCPUs (AMD EPYC).", "Together these used 41 vCPU-hours."]}}